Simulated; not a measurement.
{"formula": "WNi12Ge3", "space_group": "P4/mmm", "property": "electric field gradients and quadrupole couplings", "method": {"name": "r²SCAN", "program": "our DFT code", "known_error": "In our tests on 74 crystals, 83 quadrupole couplings of various elements lay typically 10% from the measured ones, and within 25% four times in five, though small ones can be far off."}, "notes": ["The gradients are for atoms at rest. Vzz is the tensor's principal value of largest size. A coupling is the size of eQVzz/h, for the isotope's tabulated quadrupole moment Q (Stone, IAEA, INDC(NDS)-0833, 2021). A site's number counts its element's sites in the structure's order.", "Spin–orbit coupling is left out, which can move the gradients at and beside W. In our tests it moved some heavy elements' by next to nothing, and Bi's in Bi₂Se₃ by over half.", "We haven't compared a gradient at W with measurement, so the known error doesn't cover it."], "caution": "Some of these results are doubtful; see the notes after them.", "values": {"sites": {"W": {"Vzz_1e21_V_per_m2": 9.78, "asymmetry": 0.0}, "Ni1": {"Vzz_1e21_V_per_m2": -2.25, "asymmetry": 0.0, "isotope": "61Ni", "quadrupole_coupling_size_MHz": 8.82, "highest_NQR_line_MHz": 4.41}, "Ni2": {"Vzz_1e21_V_per_m2": -5.22, "asymmetry": 0.0, "isotope": "61Ni", "quadrupole_coupling_size_MHz": 20.4, "highest_NQR_line_MHz": 10.2}, "Ni3": {"Vzz_1e21_V_per_m2": -4.44, "asymmetry": 0.0, "isotope": "61Ni", "quadrupole_coupling_size_MHz": 17.4, "highest_NQR_line_MHz": 8.7}, "Ni4": {"Vzz_1e21_V_per_m2": -4.45, "asymmetry": 0.28, "isotope": "61Ni", "quadrupole_coupling_size_MHz": 17.4, "highest_NQR_line_MHz": 8.82}, "Ni5": {"Vzz_1e21_V_per_m2": -4.99, "asymmetry": 0.05, "isotope": "61Ni", "quadrupole_coupling_size_MHz": 19.5, "highest_NQR_line_MHz": 9.78}, "Ge1": {"Vzz_1e21_V_per_m2": 0.09, "asymmetry": 0.0, "Vzz_axis": "along c", "isotope": "73Ge", "quadrupole_coupling_size_MHz": 0.437, "highest_NQR_line_MHz": 0.073}, "Ge2": {"Vzz_1e21_V_per_m2": 1.12, "asymmetry": 0.0, "Vzz_axis": "along c", "isotope": "73Ge", "quadrupole_coupling_size_MHz": 5.31, "highest_NQR_line_MHz": 0.886}}}, "structure": {"cell": {"a": 3.552, "c": 14.202}, "sites": [["W", "1a", 0, 0, 0], ["Ni", "1c", 0.5, 0.5, 0], ["Ni", "1d", 0.5, 0.5, 0.5], ["Ni", "2h", 0.5, 0.5, 0.2505], ["Ni", "4i", 0, 0.5, 0.1257], ["Ni", "4i", 0, 0.5, 0.3759], ["Ge", "1b", 0, 0, 0.5], ["Ge", "2g", 0, 0, 0.2562]], "relaxed_in": "r²SCAN", "starting_structure": "a calculated one from the Alexandria database"}, "ground_state": {"method": "r²SCAN", "program": "our DFT code", "energy_above_hull_meV_per_atom": 26, "magnetic_order": "none"}, "notes_on_the_results": {"notes": ["At Ge1, a coarser mesh of k-points changes the gradient by 12%.", "By Löwdin's projections, Ge1's p orbital along the axis of Vzz holds 1.04 electrons, and the two across it 1.05 each on average; Ge2's p orbital along the axis of Vzz holds 1.06 electrons, and the two across it 1.07 each on average. These counts move charge from anions to cations, so they compare only between sites with like neighbours, and to about 0.03 electron. In our tests an imbalance of under 0.2 electron followed the gradient poorly.", "The gradient at Ni1, Ni2, Ni3, Ni4 and Ni5 is less sure than the known error says. In our repeats of gradients over 0.3 × 10²¹ V/m² that passed our other checks, our DFT code's and VASP's sizes differed by over a quarter at 17 of 48 sites of Ni and 12 of 44 of Ir, against 4% of all others.", "At W, Ni1, Ni2, Ni3, Ni4 and Ni5, a coarser mesh of k-points may change the gradient by up to a quarter, or by 0.04 × 10²¹ V/m² where it is small."]}, "run_times": {"this_property": ["Our DFT code, r²SCAN single point with electric field gradients (16 atoms, 972 k-points): 39 s on 16 vCPUs (Intel Xeon).", "Our DFT code, r²SCAN single point with electric field gradients (16 atoms, 484 k-points): 40 s on 4 vCPUs (AMD EPYC).", "Our DFT code, r²SCAN single point (16 atoms, 1,176 k-points): 37 s on 16 vCPUs (AMD EPYC).", "Together these used 23 vCPU-minutes."]}}